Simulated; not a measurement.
{"conductor": "Ru (hcp)", "boundary": "(20-21)[1-210] symmetric tilt boundary", "disorientation_deg": 31, "guest": "Mo", "series": ["The resistance that guests add to the (20-21)[1-210] symmetric tilt boundary of Ru (hcp)", "The resistance that Mo adds to conductors' grain boundaries"], "method": "Landauer transmission at zero bias between two semi-infinite perfect crystals, from plane-wave PAW DFT in our DFT code, in r²SCAN, PBEsol and LAK (the meta-GGA of Lebeda, Aschebrock and Kümmel), all on one structure. The junction's potential comes from a slab of 86 atoms, with about 15 Å or more of each crystal, k-points that span 38 Å or more, a Gaussian smearing of 0.1 eV and no search for lower electronic states. Each crystal's potential comes from a bulk run of its own. The plane waves fade out smoothly around 450 eV in r²SCAN, 360 eV in PBEsol and 570 eV in LAK. The conductance per area, G, is averaged over the electrons' energies at 300 K, with the atoms at rest, and is summed over 1,292 inequivalent k-points in r²SCAN, which the program refined. With G₁ and G₂ the perfect crystals' ballistic conductances, the specific resistance is 1/G − (1/G₁ + 1/G₂)/2, a formula that takes the arriving electrons' directions to be randomised. 1 fΩ m² is 10⁻¹⁵ Ω m². Those sizes and methods are of the cell with 4.18 guests per nm². The clean boundary has the same cutoffs, in its own repeat.", "structure_found_by": "The clean boundary is flat, ordered and at 0 K. 1,447 trials on interatomic potentials, ranked by the learned potential PET-MAD, proposed its forms. r²SCAN relaxed the best in a periodic bicrystal, whose boundaries are about 13 Å apart, and this is the lowest that ended soundly, or the simplest that ties with it. It was then set between two perfect crystals at r²SCAN's lattice, which were held at the offset of that bicrystal's grains, and r²SCAN relaxed the 19 Å between them again, in a slab with about 7 Å or more of each. At 1.39 guests per nm², a learned potential proposed the guest's sites, r²SCAN relaxed 7 of them, and the lowest sound one was taken. Each denser cell starts from that site in a smaller repeat, with no new search, so it needn't be the lowest form at its coverage, and whether it would form wasn't calculated. Every cell was relaxed as a bicrystal with guests at one of its two boundaries, whose grains could part and slide, and then between perfect crystals as the clean one was. The guests are an ordered array, and not a random one. The dilute guest had no moment over 0.1 μB, so no cell has spin.", "tests": "On 15 ordered grain boundaries in 11 conductors, 25 Å of each crystal in the slab changed the resistance by at most 0.5%. Relaxing a region about 10 Å thicker around each of those boundaries changed its resistance by at most 2%. As a second code, SIESTA with TBtrans repeated 200 of our smaller ordered boundaries in PBEsol, on the same structures and by the same formula. Of those, 95 had a guest, and 183 were drawn at random. It gave no result on 2 more. Our DFT code's whole resistance differed from SIESTA's by a median 1.3%, and by at most 20%. In seven null tests, in which the guest was the host's own atom in a shaken supercell, the resistance came within 1.5% of the clean boundary's, and our margin for a real change is twice that. Without the refined run, what the guests add in the main method moved by a median 0.2% of the clean boundary's resistance, and by at most 3%, in 51 cells of 19 cases. A null test at copper's coherent twin was then 3.6% off, so without that run the margin is 7% at a boundary that reflects under a tenth.", "lab_check": "We found no usable measurement of what a known amount of an impurity adds to a boundary's resistance. On elemental metals' clean boundaries this method missed its lab check, as in earlier studies, since real polycrystals resisted up to several times as much.", "the_dilute_site": {"about": "In r²SCAN, PBEsol and RPBE, on r²SCAN's structures, scaled to each method's lattice, at a fixed length and at 0 K. A negative energy favours the boundary over the guest's lowest site in the bulk. In 20 tests, twice the area moved such an energy by about 0.04 eV on average (3 to 6% of the mean size), and by 0.2 eV at most. The lab check above isn't of these energies.", "sort": "in place of Ru", "distance_from_the_boundary's_plane_A": 0.0, "segregation_energy_eV": {"r²SCAN": -0.21, "PBEsol": -0.22, "RPBE": -0.19}}, "by_coverage": [{"guests_per_nm2": 1.39, "guests'_spacing_along_their_rows_and_between_those_A": [8.1, 8.9], "doubts": ["Some of these results are doubtful; see the notes after them."], "results": {"r²SCAN": {"specific_resistance_fOhm_m2": 0.52, "conductance_per_fOhm_m2": 0.8436, "perfect_crystal's_ballistic_conductance_per_fOhm_m2": 1.5, "percent_of_channels_reflected": 43.8, "program's_estimate_of_the_k_sum's_error_in_the_conductance_percent": 0.7}, "PBEsol": {"specific_resistance_fOhm_m2": 0.525, "conductance_per_fOhm_m2": 0.837, "perfect_crystal's_ballistic_conductance_per_fOhm_m2": 1.49, "percent_of_channels_reflected": 44.0, "program's_estimate_of_the_k_sum's_error_in_the_conductance_percent": 0.7}, "LAK": {"specific_resistance_fOhm_m2": 0.52, "conductance_per_fOhm_m2": 0.8444, "perfect_crystal's_ballistic_conductance_per_fOhm_m2": 1.5, "percent_of_channels_reflected": 43.9, "program's_estimate_of_the_k_sum's_error_in_the_conductance_percent": 0.7}}, "clean_boundary's_specific_resistance_fOhm_m2": {"r²SCAN": 0.466, "PBEsol": 0.472, "LAK": 0.466}, "added_resistance_fOhm_m2": {"r²SCAN": 0.053, "PBEsol": 0.053, "LAK": 0.053}, "added_as_percent_of_the_clean": {"r²SCAN": 11, "PBEsol": 11, "LAK": 11}, "agreement": "All 3 methods with a value have it raise the resistance, by 11%.", "in_r²SCAN": {"guest's_neighbours_within_1.25_times_its_shortest_bonds_A": {"Ru": [2.67, 2.67, 2.69, 2.69, 2.73, 2.73, 2.75, 2.75, 2.81, 2.81, 2.81, 2.81]}, "widening_over_the_clean_boundary_A": 0.02, "grains'_slide_from_the_start_A": 0.0, "largest_change_in_a_distance_under_3.5_A_from_the_start_A": 0.01, "guest's_Bader_charge_e": 0.84}, "notes_on_the_results": {"doubts": ["In r²SCAN and PBEsol and LAK this cell or the clean one lacks the second, refined self-consistent run, so their difference is less sure.", "In the transmission's longer slab r²SCAN leaves a force of 0.17 eV/Å on a relaxed atom."]}}, {"guests_per_nm2": 4.18, "guests'_spacing_along_their_rows_and_between_those_A": [2.7, 8.8], "doubts": ["Some of these results are doubtful; see the notes after them."], "results": {"r²SCAN": {"specific_resistance_fOhm_m2": 0.565, "conductance_per_fOhm_m2": 0.8125, "perfect_crystal's_ballistic_conductance_per_fOhm_m2": 1.5, "percent_of_channels_reflected": 45.9, "program's_estimate_of_the_k_sum's_error_in_the_conductance_percent": 0.7}, "PBEsol": {"specific_resistance_fOhm_m2": 0.574, "conductance_per_fOhm_m2": 0.8048, "perfect_crystal's_ballistic_conductance_per_fOhm_m2": 1.49, "percent_of_channels_reflected": 46.2, "program's_estimate_of_the_k_sum's_error_in_the_conductance_percent": 0.7}, "LAK": {"specific_resistance_fOhm_m2": 0.562, "conductance_per_fOhm_m2": 0.8144, "perfect_crystal's_ballistic_conductance_per_fOhm_m2": 1.5, "percent_of_channels_reflected": 45.8, "program's_estimate_of_the_k_sum's_error_in_the_conductance_percent": 0.7}}, "clean_boundary's_specific_resistance_fOhm_m2": {"r²SCAN": 0.466, "PBEsol": 0.472, "LAK": 0.466}, "added_resistance_fOhm_m2": {"r²SCAN": 0.098, "PBEsol": 0.102, "LAK": 0.096}, "added_as_percent_of_the_clean": {"r²SCAN": 21, "PBEsol": 22, "LAK": 21}, "agreement": "All 3 methods with a value have it raise the resistance, by 21% to 22%.", "in_r²SCAN": {"guest's_neighbours_within_1.25_times_its_shortest_bonds_A": {"Ru": [2.69, 2.69, 2.73, 2.73, 2.75, 2.75, 2.83, 2.83, 2.83, 2.83], "Mo": [2.7, 2.7]}, "widening_over_the_clean_boundary_A": 0.04, "grains'_slide_from_the_start_A": 0.01, "largest_change_in_a_distance_under_3.5_A_from_the_start_A": 0.06, "guest's_Bader_charge_e": 0.69}, "notes_on_the_results": {"doubts": ["In r²SCAN and PBEsol and LAK this cell or the clean one lacks the second, refined self-consistent run, so their difference is less sure.", "In the transmission's longer slab r²SCAN leaves a force of 0.17 eV/Å on a relaxed atom."]}}], "the_boundary": {"about": "In r²SCAN, for the clean boundary in the periodic bicrystal. A bond joins atoms within 3.24 Å. An atom is disturbed if its neighbours lie, as a root mean square, over a tenth of the shortest bond from their places in either grain.", "lattice_constants_A": [2.704, 2.704, 4.262], "energy_J_m2": 1.03, "excess_volume_A3_per_A2": 0.12, "repeat's_area_A2": 23.9, "the_boundary's_plane_is": "a mirror", "disturbed_atoms_per_nm2": 25.1, "net_bonds_missing_per_nm2": 12.5, "shortest_distances_A": {"bicrystal": {"Ru–Ru": 2.35}, "bulk": {"Ru–Ru": 2.64}}}, "structure_at_4.18_guests_per_nm2": {"guest's_place_among_the_atoms_between_counted_from_0": 17, "repeat_in_the_plane_A": [[2.7041, 0.0, 0.0], [-1.352, 8.8405, 0.0]], "lower_crystal": {"fills_the_heights_below_A": 2.88, "vectors_A": [[-2.7041, 0.0, 0.0], [-1.3521, -8.8405, 0.0], [0.0, -4.1101, 1.1291]], "atoms_A": [["Ru", 1.352, 1.235, 6.738], ["Ru", 2.704, -0.613, 8.055]]}, "atoms_between_A": [["Ru", 0.0, 4.724, 3.36], ["Ru", 1.352, 6.983, 3.539], ["Ru", 0.0, 0.611, 4.48], ["Ru", 1.352, 2.874, 4.668], ["Ru", 1.352, 5.345, 5.609], ["Ru", 0.0, 7.607, 5.801], ["Ru", 1.352, 1.225, 6.732], ["Ru", 0.0, 3.486, 6.919], ["Ru", 0.0, 5.973, 7.864], ["Ru", 1.352, 8.228, 8.063], ["Ru", 0.0, 1.849, 9.019], ["Ru", 1.352, 4.117, 9.148], ["Ru", 1.352, 6.572, 10.151], ["Ru", 0.0, 8.819, 10.353], ["Ru", 1.352, 2.487, 11.197], ["Ru", 0.0, 4.722, 11.377], ["Ru", 0.0, 0.689, 12.556], ["Mo", 0.0, 7.204, 12.556], ["Ru", 0.0, 4.723, 13.735], ["Ru", 1.352, 2.487, 13.914], ["Ru", 0.0, 8.819, 14.759], ["Ru", 1.352, 6.573, 14.96], ["Ru", 1.352, 4.116, 15.964], ["Ru", 0.0, 1.849, 16.092], ["Ru", 1.352, 8.228, 17.049], ["Ru", 0.0, 5.972, 17.247], ["Ru", 0.0, 3.485, 18.193], ["Ru", 1.352, 1.224, 18.379], ["Ru", 0.0, 7.606, 19.311], ["Ru", 1.352, 5.343, 19.502], ["Ru", 1.352, 2.872, 20.444], ["Ru", 0.0, 0.609, 20.632], ["Ru", 1.352, 6.981, 21.573], ["Ru", 0.0, 4.721, 21.752]], "upper_crystal": {"fills_the_heights_above_A": 22.232, "vectors_A": [[2.7041, 0.0, 0.0], [1.3521, 8.8405, 0.0], [0.0, 4.1101, 1.1291]], "atoms_A": [["Ru", 0.0, 7.604, 19.315], ["Ru", -1.352, 9.453, 20.632]]}}, "run_times": ["r²SCAN relaxation between two leads, in our DFT code (58 atoms): 13 s on one H200.", "r²SCAN relaxation of a bicrystal and its third vector, in our DFT code (132 atoms): 16 s on one H100.", "r²SCAN relaxation of a bicrystal and its third vector, in our DFT code (132 atoms): 54 s on 32 vCPUs (AMD EPYC).", "r²SCAN relaxation between two leads, in our DFT code, 2 runs (58 to 174 atoms): 200 to 548 s each on 32 vCPUs (AMD EPYC 9755).", "r²SCAN transmission in our DFT code, 2 runs (86 to 258 atoms): 134 to 403 s each on one H100.", "PBEsol transmission in our DFT code, 2 runs (86 to 258 atoms): 107 to 407 s each on one H100.", "LAK transmission in our DFT code, 2 runs (86 to 258 atoms): 138 to 478 s each on one H100.", "r²SCAN transmission in our DFT code (86 atoms): 397 s on 32 vCPUs (AMD EPYC).", "PBEsol transmission in our DFT code (86 atoms): 585 s on 32 vCPUs (Intel Xeon).", "LAK transmission in our DFT code (86 atoms): 2,266 s on 32 vCPUs (AMD EPYC 9755).", "r²SCAN relaxation of a bicrystal and its third vector, in our DFT code, 2 runs (44 atoms): 81 to 300 s each on 16 vCPUs (Intel Xeon)."]}